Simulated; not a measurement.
{"formula": "Mg4ZnIn5", "space_group": "P4/mmm", "property": "electric field gradients and quadrupole couplings", "method": {"name": "r²SCAN", "program": "dft", "known_error": "In our tests on 74 crystals, 83 quadrupole couplings of various elements lay typically 10% from the measured ones, and within 25% four times in five, though small ones can be far off."}, "notes": ["The gradients are for atoms at rest. Vzz is the tensor's principal value of largest size. A coupling is the size of eQVzz/h, for the isotope's tabulated quadrupole moment Q (Stone, IAEA, INDC(NDS)-0833, 2021). A site's number counts its element's sites in the structure's order.", "Spin–orbit coupling is left out, which can move the gradients at and beside In. In our tests it moved some heavy elements' by next to nothing, and Bi's in Bi₂Se₃ by over half."], "caution": "Some of these results are doubtful; see the notes after them.", "structure": {"cell": {"a": 3.202, "c": 21.615}, "sites": [["Mg", "2g", 0, 0, 0.196], ["Mg", "2g", 0, 0, 0.3983], ["Zn", "1a", 0, 0, 0], ["In", "1d", 0.5, 0.5, 0.5], ["In", "2h", 0.5, 0.5, 0.0925], ["In", "2h", 0.5, 0.5, 0.2971]], "relaxed_in": "r²SCAN", "starting_structure": "a calculated one from the Alexandria database"}, "values": {"sites": {"Mg1": {"Vzz_1e21_V_per_m2": 0.16, "asymmetry": 0.0, "isotope": "25Mg", "quadrupole_coupling_size_MHz": 0.752, "highest_NQR_line_MHz": 0.226}, "Mg2": {"Vzz_1e21_V_per_m2": 0.08, "asymmetry": 0.0, "isotope": "25Mg", "quadrupole_coupling_size_MHz": 0.383, "highest_NQR_line_MHz": 0.115}, "Zn": {"Vzz_1e21_V_per_m2": -0.88, "asymmetry": 0.0, "isotope": "67Zn", "quadrupole_coupling_size_MHz": 2.59, "highest_NQR_line_MHz": 0.778}, "In1": {"Vzz_1e21_V_per_m2": -4.13, "asymmetry": 0.0, "Vzz_axis": "along c", "isotope": "115In", "quadrupole_coupling_size_MHz": 77.1, "highest_NQR_line_MHz": 12.9}, "In2": {"Vzz_1e21_V_per_m2": -1.71, "asymmetry": 0.0, "Vzz_axis": "along c", "isotope": "115In", "quadrupole_coupling_size_MHz": 31.8, "highest_NQR_line_MHz": 5.31}, "In3": {"Vzz_1e21_V_per_m2": -4.67, "asymmetry": 0.0, "Vzz_axis": "along c", "isotope": "115In", "quadrupole_coupling_size_MHz": 87.2, "highest_NQR_line_MHz": 14.5}}}, "ground_state": {"method": "r²SCAN", "program": "dft", "energy_above_hull_meV_per_atom": 49, "magnetic_order": "none"}, "notes_on_the_results": {"notes": ["By Löwdin's projections, In1's p orbital along the axis of Vzz holds 1.13 electrons, and the two across it 0.83 each on average; In2's p orbital along the axis of Vzz holds 1.01 electrons, and the two across it 0.80 each on average; In3's p orbital along the axis of Vzz holds 1.14 electrons, and the two across it 0.83 each on average. These counts move charge from anions to cations, so they compare only between sites with like neighbours, and to about 0.03 electron. In our tests such counts followed large changes of a gradient, but not always those of about 10%.", "At Mg1, Mg2 and Zn, a coarser mesh of k-points may change the gradient by up to a quarter, or by 0.04 × 10²¹ V/m² where it is small.", "The remaining notes are on the crystal's structure and ground state.", "The crystal's relaxation moved far from the starting structure."]}, "run_times": {"this_property": ["r²SCAN single point with electric field gradients (10 atoms, 1,944 k-points): 21 s on 16 vCPUs (Intel Xeon).", "r²SCAN single point with electric field gradients (10 atoms, 784 k-points): 41 s on 4 vCPUs (Intel Xeon).", "r²SCAN single point (10 atoms, 484 k-points): 25 s on 4 vCPUs (Intel Xeon).", "Together these used 10 vCPU-minutes."]}}